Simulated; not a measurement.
{"formula": "Ba2ZnSi2O7", "space_group": "C2/c", "property": "point defect", "of": {"defect": "Si on Zn's site"}, "method": {"name": "r²SCAN supercell at one k-point, searched from several starting structures in PBEsol, corrected for its size, and set against HSE06's band edges", "program": "VASP 6.6.1, with our DFT code for the band edges and the permittivity, and pydefect 0.10.1 for the correction"}, "notes": ["Charges from +2 to 0 were calculated, in a supercell of 72 atoms whose images lie 9.6 Å apart. There, at one mean-value k-point, away from Γ, VASP relaxed eleven defect structures with PBEsol, and then, with r²SCAN, the best at each charge that the defect held. A relaxation stops, often at its first step in the second functional, once it is predicted to gain under 4 meV more in the first or 8 meV in the second, and that gain is counted. One that runs out of steps may have up to 50 meV left. The size correction (after Kumagai and Oba) uses a static permittivity of 7.6 to 9.8 by axis.", "The remaining notes are on the crystal's structure and ground state.", "The gap in r²SCAN is typically 20 to 30% too narrow, by our tests."], "caution": "Some of these results are doubtful; see the notes after them.", "structure": {"cell": {"a": 8.44, "b": 10.74, "c": 8.448, "beta": 111.07}, "sites": [["Ba", "8f", 0.2263, 0.0424, 0.4738], ["Zn", "4e", 0, 0.7416, 0.25], ["Si", "8f", 0.1141, 0.2816, 0.1371], ["O", "4e", 0, 0.3333, 0.25], ["O", "8f", 0.0286, 0.3525, 0.9555], ["O", "8f", 0.1093, 0.1323, 0.1322], ["O", "8f", 0.199, 0.1573, 0.7649]], "relaxed_in": "r²SCAN", "starting_structure": "a measured one from the Crystallography Open Database"}, "values": {"host_band_gap_eV": 5.92, "stable_charges": [2, 0], "further_charges_may_be_stable": true, "transition_levels": [{"charges": "+2/0", "above_valence_band_eV": 4.68, "below_conduction_band_eV": 1.24}], "formation_energy_with_fermi_level_at_valence_band_top_eV": {"+2": -5.89, "+1": -0.86, "0": 3.46}, "formation_energy_with_fermi_level_in_mid_gap_eV": 0.02, "growth_for_these_energies": {"favours_the_defect": "most", "chemical_potentials_from_elements_at_0_K_eV": {"Si": -2.07, "Zn": 0.0}, "in_equilibrium_with": ["elemental Zn", "solid BaSiO₃ from the Materials Project", "solid Ba₂Si₃O₈ from the Materials Project"]}, "opposite_growth": {"chemical_potentials_from_elements_at_0_K_eV": {"Si": -7.67, "Zn": -2.17}, "in_equilibrium_with": ["O₂ gas at 1000 K and 1 bar", "solid ZnO from the Materials Project", "solid Ba₂SiO₄ from the Materials Project"], "adds_to_formation_energy_eV": 3.43}, "capture_of_a_carrier": {"charge_before": 0, "captures": "hole", "zero_phonon_line_eV": 4.32, "relaxation_energy_eV": 1.8, "mean_phonon_energy_meV": 64, "huang_rhys_factor": 28.1, "classical_barrier_to_nonradiative_capture_eV": 0.89, "emission_peak_if_radiative_eV": 2.52, "emission_width_at_300_K_eV": 0.87}}, "ground_state": {"method": "r²SCAN", "program": "our DFT code", "energy_above_hull_meV_per_atom": 0, "magnetic_order": "none"}, "notes_on_the_results": {"notes": ["Aligned by the mean electrostatic potential, HSE06's valence-band top lies 0.87 eV below r²SCAN's, and its conduction-band bottom 0.30 eV above r²SCAN's, whose gap is 4.74 eV with the supercell's settings. Unless it is said below, a deep level stays put while those edges move, so its depth changes by that edge's shift.", "The level (+2/0) takes more than one electron at once (negative U), and there the charge +1 lies 0.36 eV higher.", "At a charge of +2, it has 4 O at 1.64 Å, where Zn had 4 O at 1.96 Å. At a charge of 0, it has 4 O at 1.77 to 1.93 Å, where Zn had 4 O at 1.96 Å, and lies 0.5 Å off the site, and 4 O atoms have moved 0.6 to 0.8 Å off their sites.", "At a charge of 0 the defect can capture a hole from the valence-band top, which frees 4.32 eV. The atoms then move, by 4.0 amu^½ Å in mass-weighted distance, and give 1.80 eV to phonons, so the emission peaks at 2.52 eV. Of that relaxation, 0.40 eV is the correction for the cell's size, mostly for the ions' polarisation beyond it. The motion and its forces are only those within the cell. By the forces that set off that motion, the phonons' mean energy is 64 meV, and so the Huang–Rhys factor is 28. That makes the band 0.80 eV wide at half its height in the cold, and 0.87 eV at 300 K. The two states' parabolas cross 0.89 eV up, which is the classical barrier to capture without light. Any error in HSE06's gap passes into these energies. This capture is at the level (+1/0), 4.32 eV above the valence-band top and 1.59 eV below the conduction-band bottom. That isn't among the levels above, since the state at a charge of +1 misses being stable by 0.36 eV where it comes nearest. In that state, with one unpaired electron and 73% of the atoms' spin on one Si and two O, it has 4 O at 1.70 to 1.75 Å, where Zn had 4 O at 1.96 Å, and lies 0.4 Å off the site. Stiff modes rule the phonons' mean energy, so the Huang–Rhys factor is a lower bound. The hole is taken from its band's edge, though by this method it first traps itself in this crystal, by 0.57 eV, which would lower the zero-phonon line by as much. In our tests in GaN, this method's emission peaks were 0.15 to 0.9 eV too low.", "No run was made at a negative charge, since the search stops where PBEsol shows no level of the defect's own for more electrons, so such a state isn't ruled out.", "O₂ is taken as no richer than at 1000 K and 1 bar, and all else is at 0 K. With the Fermi level less than 2.95 eV above the valence-band top its energy is below zero, so it would form until it had pushed the Fermi level back.", "Only the nearest neighbours are listed, so longer bonds may be left out. HSE06 often makes so wide a gap too narrow, by a few tenths of an eV or, in the widest, by over 2 eV, so levels may lie further from one edge or both than is given, and one just inside the true gap may be missed. The edges' error also passes into the formation energies of charged states, and of those with a shallow or localised carrier."], "on_the_method": {"known_error": "This sort of defect wasn't checked systematically, but donors' levels deeper than 0.1 eV were 0.4 eV from measured ones on average, and anion vacancies' 0.6 eV; formation energies were 0.5 eV off for Schottky and Frenkel pairs, nearly all in halides, and a like calculation of neutral oxygen vacancies was 0.8 eV off."}}, "run_times": {"this_property": ["Our DFT code, r²SCAN single point (24 atoms, 30 k-points): 13 s on 4 vCPUs (AMD EPYC).", "Our DFT code, HSE06 single point with band energies (24 atoms, 18 k-points, bands at 1 k-point): 77 s on 16 vCPUs (AMD EPYC).", "Our DFT code, r²SCAN single point with band energies (24 atoms, 63 k-points, bands at 4 k-points): 9 s on 16 vCPUs (AMD EPYC).", "Our DFT code, r²SCAN DFPT Γ-point phonons, permittivity and Born charges with their ground state (24 atoms, 30 k-points, further k-points of its own for the field's response): 55 s on 16 vCPUs (Intel Xeon).", "pydefect, finite-size charge corrections, 10 runs: 2 to 3 s each on 4 vCPUs (AMD EPYC), summing to 28 s.", "Its runs, timed or not, include those on the perfect crystal, and any on an element, but not those behind its hull of competing phases."]}}